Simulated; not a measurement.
{"formula": "Rb2AsI5", "space_group": "I4mm", "property": "spin–orbit splittings at the band edges", "method": {"name": "r²SCAN with spin–orbit coupling", "program": "dft", "known_error": "In our tests on 11 semiconductors with no atom heavier than tellurium, r²SCAN's split-off energies were typically 5% under the measured ones (in Carrier and Wei, arXiv:cond-mat/0403409), while its gaps are usually too narrow, and its spin splittings have had only one test against measurement (Sakano et al., arXiv:1205.3005)."}, "notes": ["The bands, and so the gap, were made self-consistent with spin–orbit coupling, with no atom moved.", "Coordinates of k are in the reciprocal axes of the conventional cell.", "The remaining notes are on the crystal's structure and ground state.", "The gap of a halide in r²SCAN+rVV10 is typically 25 to 35% too narrow, by our tests.", "With spin–orbit coupling a gap in r²SCAN+rVV10 is usually too narrow, so it needn't be nearer the real one than the gap without."], "structure": {"cell": {"a": 8.454, "c": 9.993}, "sites": [["Rb", "4b", 0, 0.5, 0], ["As", "2a", 0, 0, 0.2319], ["I", "2a", 0, 0, 0.9761], ["I", "8c", 0.2401, 0.2401, 0.2507]], "relaxed_in": "r²SCAN+rVV10", "starting_structure": "a calculated one from the Alexandria database"}, "values": {"r²SCAN_gap_without_the_coupling_eV": 2.16, "r²SCAN_gap_with_the_coupling_eV": 1.96, "valence_top_at": "near k = (0.62, 0.38, 0)", "conduction_bottom_at": "zone-boundary point k = (0.5, 0, 0.5)", "valence_spin_splitting_meV": 190, "valence_spin_splitting_coefficient_α_eV_Å": 1.1, "conduction_spin_splitting_meV": 0, "conduction_spin_splitting_coefficient_α_eV_Å": 0.08}, "ground_state": {"method": "r²SCAN+rVV10", "program": "dft", "energy_above_hull_meV_per_atom": 41, "magnetic_order": "none"}, "notes_on_the_results": {"notes": ["Without the coupling, neither edge is a threefold level that lies clear of the other bands, so no split-off energy is given.", "Spins at the valence edge: the band's two branches lie 193 meV apart. The edge lies 0.131 Å⁻¹ from the zone-boundary point k = (0.5, 0.5, 0), where time reversal makes them meet, and 76 meV higher than the band there. Near that point they part by 2αk, with a linear coefficient α of 1.06 eV Å along [1 −1 0] and next to nothing across it. The spins keep mostly to one axis, along [1 1 0]. Their component along it makes up 100% of their squared length, with each direction of k weighted by its splitting squared. The points that are equivalent to it, or nearly, have other axes, and over them all the share is 50%. Rashba's pattern makes up 47% of the spins' squared length, with the same weights.", "Spins at the conduction edge: the band's two branches lie within 1 meV of each other. Near the zone-boundary point k = (0.5, 0, 0.5) they part by 2αk, with a linear coefficient α of 0.08 eV Å roughly across [1 0 −1] and next to nothing along it. The spins circle round the point at right angles to k, in Rashba's pattern. Their component along any one axis makes up at most 55% of their squared length, with each direction of k weighted by its splitting squared. The points that are equivalent to it, or nearly, have other axes, and over them all the share is 38%. Rashba's pattern makes up 92% of the spins' squared length, with the same weights."]}, "run_times": {"this_property": ["r²SCAN single point, 2 runs (8 atoms): 6 s (3×3×3 k-mesh) and 11 s (5×5×5 k-mesh) on 4 vCPUs (AMD EPYC).", "r²SCAN single point with band energies, 3 runs (8 atoms, 3×3×3 k-mesh): from 11 s (bands at 11 k-points) to 18 s (bands at 39 k-points) on 4 vCPUs (AMD EPYC), summing to 44 s.", "r²SCAN+SOC single point with band energies (8 atoms, 3×3×3 k-mesh, with a search for the band edges over many further k-points): 30 s on 16 vCPUs (AMD EPYC).", "Together these used 12 vCPU-minutes."]}}